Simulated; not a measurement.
{"formula": "KCa12Si4O18(SO4)2F", "space_group": "R-3m", "property": "orbital make-up of the electronic states", "method": {"name": "r²SCAN, with Löwdin's projections of the states", "program": "our DFT code", "known_error": "In our tests on 61 crystals, our DFT code and VASP agreed within 0.05 eV on a centre and 1 point on a share nine times in ten, but another choice of orbitals often changes a share by 10 to 60% of itself, and typically moves a centre by 0.1 eV, or by 0.3 for an early metal's d and 0.7 for a metal's p."}, "notes": ["Our DFT code projects the states on free atoms' orbitals, made orthogonal by Löwdin's method, and our own script averages over energy, so counts and shares are approximate.", "A shell's centre is the mean energy of the middle 80% of its filled states, over all its element's atoms, and its marks are the means around their 10% and 90% points. Its count includes its share of the bonds, so a formally empty shell has one too.", "What a shell has below the lowest energy that is counted, as in the 2s bands of N, O and F, is left out, so its count can be short.", "Energies are from the valence-band top, and states are counted down to −12 eV, or −17 for K 3p. A shell may have gaps between its marks, so its centre is a mean and needn't be a level. Weight in a distant band can pull a mark far out, and the centre too.", "The shares of the highest filled and the lowest empty state are means over any states that are degenerate with them. Those within 0.3 eV can differ, since a flatter band nearby can outweigh that state.", "The empty d shell of Ca is projected on for the shares, and not for the counts.", "The d shell of Ca is wide enough to take in part of the neighbours' states, so its weight in the filled states can be too high.", "The remaining notes are on the crystal's structure and ground state.", "The gap in r²SCAN is typically 20 to 30% too narrow, by our tests."], "caution": "Some of these results are doubtful; see the notes after them.", "values": {"filled_shells": {"K 3p": {"electrons_per_atom": 6.0, "centre_eV": -12.06, "lower_mark_eV": -12.1, "upper_mark_eV": -12.0}, "Si 3p": {"electrons_per_atom": 0.9, "centre_eV": -3.73, "lower_mark_eV": -4.2, "upper_mark_eV": -2.7}, "S 3p": {"electrons_per_atom": 1.2, "centre_eV": -7.33, "lower_mark_eV": -7.6, "upper_mark_eV": -6.1}, "O 2p": {"electrons_per_atom": 5.2, "centre_eV": -2.54, "lower_mark_eV": -5.6, "upper_mark_eV": -0.6}, "F 2p": {"electrons_per_atom": 5.8, "centre_eV": -4.76, "lower_mark_eV": -5.2, "upper_mark_eV": -3.5}}, "shares_within_0.3_eV_of_the_valence_band_top_percent": {"O 2p": 89, "Ca 3d": 7, "the rest": 3}, "shares_within_0.3_eV_of_the_conduction_band_bottom_percent": {"Ca 3d": 17, "O 2p": 3, "the rest": 80}, "shares_of_the_highest_filled_state_percent": {"O 2p": 92, "Ca 3d": 6, "the rest": 2}, "shares_of_the_lowest_empty_state_percent": {"Ca 3d": 14, "O 2p": 1, "the rest": 84}}, "structure": {"cell": {"a": 7.178, "c": 40.998}, "sites": [["K", "3a", 0, 0, 0], ["Ca", "18h", 0.1544, 0.8456, 0.5337], ["Ca", "18h", 0.1575, 0.8425, 0.3982], ["Si", "6c", 0, 0, 0.0828], ["Si", "6c", 0, 0, 0.2041], ["S", "6c", 0, 0, 0.3233], ["O", "6c", 0, 0, 0.1232], ["O", "6c", 0, 0, 0.2446], ["O", "6c", 0, 0, 0.3597], ["O", "6c", 0, 0, 0.4318], ["O", "18h", 0.1119, 0.8881, 0.6891], ["O", "18h", 0.1256, 0.8744, 0.1921], ["O", "18h", 0.1263, 0.8737, 0.0727], ["F", "3b", 0, 0, 0.5]], "relaxed_in": "r²SCAN", "starting_structure": "a measured one from the Crystallography Open Database"}, "ground_state": {"method": "r²SCAN", "program": "our DFT code", "energy_above_hull_meV_per_atom": 0, "magnetic_order": "none"}, "notes_on_the_results": {"notes": ["The highest energy at which K 3p holds most of the states is −11.99 eV, and the next band begins 1.90 eV above that.", "The rest of the states lies in shells that aren't named, such as most elements' outer s, or in no orbital, as between the atoms. At the conduction-band bottom it is so large that the named shells are a poor description. Most metals' empty p shells aren't projected on, so their neighbours' counts and shares take in part of that weight."]}, "run_times": {"this_property": ["Our DFT code, r²SCAN single point with density of states, 2 runs (46 atoms, 4×4×4 k-mesh, 9×9×9 k-mesh for the density of states): 76 to 94 s each on 16 vCPUs (AMD EPYC).", "Of these, the runs added for the analysis of the shells (methods run: r²SCAN) used 20 vCPU-minutes.", "Of these, the runs added for the analysis of the band edges (methods run: r²SCAN) used 25 vCPU-minutes.", "A calculation may also rest on runs that weren't added for it."]}}